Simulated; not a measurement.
{"material": "amorphous Fe₅₁Co₃₅Ta₁₄", "nominal_atomic_percent": {"Co": 35.0, "Fe": 51.0, "Ta": 14.0}, "how_its_cells_were_made": "The learned potential PET-OMat-S 1.0 cooled 4 melts of about 100 atoms (starting temperature 1700 to 1900 K) at 14 to 120 K/ps, with its pressure corrected to DFT's, to 45% of their starting temperature, and then to 300 K in a few ps. VASP, in r²SCAN at one k-point, with collinear spin from a ferromagnetic start, then relaxed each glass's atoms and volume at 0 K. So fast a quench leaves more disorder than a real glass has, and the composition may really crystallise or unmix.", "cell": "Number 4 of 4. One cell's values scatter about the glass's.", "atoms_in_the_cell": {"Co": 36, "Fe": 52, "Ta": 14}, "structure": {"method": "A learned potential's quench, relaxed in r²SCAN by VASP.", "cubic_cell_side_angstrom": 10.818, "positions_angstrom": {"Co": [[3.84, 5.57, 0.46], [3.5, 3.31, 1.63], [1.53, 8.5, 10.0], [0.83, 7.01, 5.59], [6.92, 2.61, 7.41], [8.19, 3.94, 5.61], [8.05, 1.6, 10.79], [0.73, 9.7, 5.98], [3.19, 3.63, 10.11], [10.54, 10.33, 9.04], [10.07, 2.46, 4.79], [0.21, 6.39, 10.32], [2.66, 9.98, 4.11], [7.44, 6.48, 2.68], [6.44, 8.63, 2.69], [5.52, 2.7, 0.34], [1.86, 10.2, 8.21], [1.43, 0.07, 10.6], [4.49, 0.34, 5.07], [3.31, 8.16, 8.46], [2.92, 8.81, 6.2], [5.91, 7.09, 0.55], [2.93, 3.88, 7.72], [10.24, 1.8, 9.86], [6.75, 10.79, 4.19], [3.16, 1.29, 3.03], [0.93, 0.79, 4.46], [3.09, 6.45, 6.99], [0.8, 4.0, 9.35], [3.78, 7.77, 10.69], [7.94, 2.17, 3.61], [7.35, 6.22, 5.5], [3.31, 2.46, 5.26], [10.66, 4.69, 5.27], [5.4, 9.53, 0.59], [9.32, 5.5, 8.98]], "Fe": [[2.74, 9.51, 1.56], [5.13, 6.32, 4.26], [9.37, 6.61, 4.13], [0.88, 5.36, 7.47], [1.89, 7.18, 1.38], [4.24, 10.24, 7.6], [7.09, 6.98, 9.4], [4.77, 10.38, 2.73], [0.11, 8.89, 0.92], [9.44, 6.12, 6.69], [7.89, 8.37, 0.73], [10.63, 0.93, 6.8], [6.09, 2.22, 5.16], [10.03, 6.78, 1.68], [1.49, 2.26, 0.47], [3.12, 5.47, 2.71], [7.87, 7.94, 7.39], [5.62, 8.76, 9.11], [4.7, 5.93, 8.81], [8.23, 5.76, 0.49], [7.72, 9.86, 9.56], [0.82, 7.89, 7.79], [6.82, 4.38, 3.82], [3.48, 1.47, 9.18], [0.99, 0.26, 2.13], [7.72, 3.4, 9.49], [3.88, 1.0, 0.79], [4.36, 7.67, 2.27], [6.14, 4.88, 10.43], [4.38, 3.8, 3.82], [7.26, 5.15, 7.78], [7.34, 8.49, 4.9], [3.58, 10.01, 9.97], [2.43, 0.66, 6.41], [9.14, 9.93, 7.18], [1.31, 1.83, 8.57], [5.21, 3.46, 8.8], [1.18, 2.95, 6.31], [8.9, 8.9, 2.78], [2.3, 6.07, 9.45], [0.83, 5.95, 3.4], [9.69, 3.86, 0.04], [8.29, 1.47, 5.97], [9.65, 8.34, 5.6], [5.48, 4.96, 1.98], [7.48, 3.38, 1.49], [5.57, 2.06, 2.74], [4.66, 1.82, 7.11], [2.81, 7.47, 4.16], [9.48, 10.59, 0.36], [4.95, 8.89, 4.67], [8.51, 1.06, 8.47]], "Ta": [[9.67, 3.35, 7.6], [1.1, 4.71, 1.09], [9.5, 8.09, 9.56], [2.49, 4.99, 5.2], [9.94, 1.91, 1.89], [5.4, 7.54, 6.79], [9.32, 10.72, 4.41], [7.2, 0.24, 1.67], [6.63, 10.48, 6.77], [5.22, 4.49, 6.29], [1.38, 3.1, 3.38], [9.46, 4.41, 2.96], [5.89, 0.8, 9.47], [0.58, 8.65, 3.46]]}}, "density": {"method": "The volume that VASP's r²SCAN gave after the learned potential's quench.", "known_error": "Against 31 measured amorphous metals it was 3% high on average, and its root-mean-square error in a change was 9%.", "g_per_cm3": 9.91}}